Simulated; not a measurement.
{"formula": "Mn2CoPd", "space_group": "P4/mmm", "property": "relaxed structure and formation energy", "method": {"name": "r²SCAN", "program": "dft", "known_error": "On magnetic metals in our tests, it missed measured formation enthalpies by 0.08 eV per atom and volumes by 2% on average. Its competing phases and elements may have used any of our builds. Put on one zero, their energies agreed within 0.13 meV per atom in nine of ten, but about one magnetic run in fifty ended in another state."}, "notes": ["A learned potential took the relaxation's first steps, and DFT finished it. No distortion of lower symmetry was looked for, except any that an order of spins or orbitals brings, so the crystal may be unstable against one.", "The hull is built from a list of measured and predicted phases of these elements, in the same method. Most of those were relaxed by a learned potential and then loosely by DFT, which in a few left the potential's cell as it was.", "In our tests the cohesive energies of 22 transition metals missed by 0.4 eV per atom on average, and a compound carries its elements' errors in proportion.", "The states at the Fermi level are averaged over about 0.1 eV.", "Our list of phases has no other structure of this formula, so none was compared.", "r²SCAN puts the magnetic metals Cr, Fe and Co too low in energy beside many of their compounds, so one that has been made can seem unstable, most of all where that element is among its competing phases. In our tests, the formation energies of CoSb, Co₂P, Zr₂Co, HfCo₂, FeGe, FeSi and Cr₃Si lay about 0.1 to 0.2 eV per atom above measured ones, but those of Pt's alloys with Cr or Fe (CrPt₃, FePt, FePt₃ and Fe₃Pt) lay about as far below.", "r²SCAN can give a metal moments that are too large, or that the real one lacks, and can choose the wrong order.", "r²SCAN's large moments on Mn made several metals' volumes over 5% too large in our tests."], "structure": {"cell": {"a": 2.957, "c": 6.12}, "sites": [["Mn", "2g", 0, 0, 0.2261], ["Co", "1c", 0.5, 0.5, 0], ["Pd", "1d", 0.5, 0.5, 0.5]], "relaxed_in": "r²SCAN", "before_relaxation": {"source": "a calculated one from the Alexandria database", "space_group": "P4/mmm", "cell": {"a": 2.963, "c": 6.162}, "sites": [["Mn", "2g", 0, 0, 0.2268], ["Co", "1c", 0.5, 0.5, 0], ["Pd", "1d", 0.5, 0.5, 0.5]]}}, "values": {"formation_energy_eV_per_atom": -0.306, "energy_above_hull_meV_per_atom": 61, "cohesive_energy_eV_per_atom": 4.13, "band_gap_eV": 0.0, "states_at_fermi_level_per_eV_per_atom": 0.3, "unenhanced_sommerfeld_coefficient_mJ_per_K2_per_mol_of_atoms": 0.71, "density_g_per_cm3": 8.54, "volume_Å3_per_atom": 13.37, "magnetic_order": "ferromagnetic", "kind_of_order_is_decided_in_this_method": true, "net_moment_μB_per_formula_unit": 9.25, "dimensions_of_bonding": 3, "is_polar": false, "nearest_neighbours_Å": {"Mn–Co": 2.51, "Mn–Pd": 2.68}, "neighbours": {"Mn": "4 Co at 2.51 Å, 4 Pd at 2.68 Å and 5 Mn (1 at 2.77 and 4 at 2.96 Å)", "Co": "8 Mn at 2.51 Å, 4 Co at 2.96 Å and 2 Pd at 3.06 Å", "Pd": "8 Mn at 2.68 Å, 4 Pd at 2.96 Å and 2 Co at 3.06 Å"}, "lowest_mixture_of_other_formulas": [{"formula": "MnPd", "space_group": "P4/mmm", "share_of_atoms": 0.5, "formation_energy_eV_per_atom": -0.544, "structure_is_from": "the Materials Project"}, {"formula": "MnCo2", "space_group": "Cmmm", "share_of_atoms": 0.25, "formation_energy_eV_per_atom": -0.151, "structure_is_from": "our own calculations"}, {"formula": "Mn2Co", "space_group": "I4/mmm", "share_of_atoms": 0.25, "formation_energy_eV_per_atom": -0.227, "structure_is_from": "our own calculations"}], "energy_above_that_mixture_meV_per_atom": 61}, "notes_on_the_results": {"notes": ["The formation energy is relative to antiferromagnetic δ-Mn (lower in r²SCAN than its usual form), ferromagnetic fcc Co (lower in r²SCAN than its usual form) and fcc Pd (ferromagnetic in r²SCAN, unlike the real metal; the moments lower that metal by about 10 meV per Pd atom)."]}, "run_times": {"relaxation_and_ground_state": ["The learned potential PET-OMat, first guess at the structure, which DFT may not use (4 atoms): 11 s on 4 vCPUs (Intel Xeon).", "r²SCAN single point, 15 runs (spin-polarised): from 5 s (4 atoms, 192 k-points) to 30 s (8 atoms, 400 k-points, light settings) on 4 vCPUs (AMD EPYC), summing to 3.5 min.", "r²SCAN single point, 3 runs (8 atoms, spin-polarised): from 9 s (400 k-points, light settings) to 20 s (1,936 k-points) on 16 vCPUs (AMD EPYC), summing to 42 s.", "r²SCAN relaxation (4 atoms, 648 k-points, spin-polarised, 6 steps): 15 s on 4 vCPUs (AMD EPYC).", "r²SCAN relaxation, 4 runs (spin-polarised): from 7 s (8 atoms, 350 k-points, 2 steps) to 28 s (8 atoms, 350 k-points, 10 steps) on 16 vCPUs (AMD EPYC), summing to 65 s.", "r²SCAN single point with band energies (4 atoms, 3,872 k-points, bands at 364 k-points, spin-polarised): 12 s on 16 vCPUs (AMD EPYC).", "Together these used 47 vCPU-minutes."]}}